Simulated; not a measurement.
{"formula": "NaTaS2", "space_group": "P6_3/mmc", "property": "band gap", "method": {"name": "HSE06, without phonons or spin–orbit coupling, but for the values that name the coupling", "program": "dft", "known_error": "In our tests on 150 semiconductors to which it gave 1 to 4 eV, HSE06 missed the measured gap by 0.3 eV on average, and was up to about 1 eV too narrow in ionic ones."}, "notes": ["HSE06's band edges were sought on its k-mesh, at points where the ground state's bands lie at or near their edges, and where its own levels pointed to a narrower gap. So a place that symmetry doesn't fix is usually taken from those bands, and is only rough.", "The change that spin–orbit coupling makes to the gap is from HSE06 made self-consistent with it.", "Coordinates of k are in the reciprocal axes of the conventional cell."], "values": {"band_gap_eV": 1.04, "gap_type": "indirect", "valence_top_at": "Γ", "conduction_bottom_at": "near k = (0.15, 0.14, 0)", "least_direct_gap_eV": 1.93, "least_direct_gap_at": "near k = (0.1, 0.08, 0)", "band_gap_with_spin_orbit_eV": 1.03, "least_direct_gap_with_spin_orbit_eV": 1.9}, "structure": {"cell": {"a": 3.391, "c": 14.186}, "sites": [["Na", "2a", 0, 0, 0], ["Ta", "2b", 0, 0, 0.25], ["S", "4f", "1/3", "2/3", 0.1405]], "relaxed_in": "r²SCAN", "starting_structure": "a calculated one from the Alexandria database"}, "ground_state": {"method": "r²SCAN", "program": "dft", "energy_above_hull_meV_per_atom": 0, "band_gap_eV": 0.77, "band_gap_with_spin_orbit_eV": 0.76, "magnetic_order": "none"}, "run_times": {"this_property": ["HSE06 single point with band energies, 2 runs (8 atoms): 7 s (50 k-points, bands at 2 k-points) and 13 s (128 k-points, bands at 4 k-points) on 16 vCPUs (AMD EPYC).", "HSE06 single point (8 atoms, 128 k-points): 10 s on 16 vCPUs (AMD EPYC).", "HSE06+SOC single point with band energies (8 atoms, 50 k-points, bands at 2 k-points): 43 s on 16 vCPUs (Intel Xeon).", "Together these used 19 vCPU-minutes."]}}